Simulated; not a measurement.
{"formula": "Rb3SbCl6", "space_group": "P2_1/c", "property": "Bader charges", "method": {"name": "r²SCAN+rVV10, with Bader's analysis of the density", "program": "our DFT code", "known_error": "In our tests on over 100 crystals, our DFT code's and VASP's mean charges of an element differed by 0.01 e in the median, and by about 0.3 e at most, in perchlorates, where our DFT code's match a calculation with all the electrons."}, "notes": ["A Bader charge is not an oxidation state: in a salt it's usually smaller, and in an alloy it also counts how the atoms share the space.", "Our own script averages the atoms' charges, and gives any maximum of the density on a bond between two like atoms of a non-metal or metalloid to those atoms.", "The values leave out spin–orbit coupling.", "The remaining notes are on the crystal's structure and ground state.", "The gap of a halide in r²SCAN+rVV10 is typically 25 to 35% too narrow, by our tests.", "With spin–orbit coupling a gap in r²SCAN+rVV10 is usually too narrow, so it needn't be nearer the real one than the gap without."], "caution": "The crystal's structure or ground state is in some doubt; see the notes after the results.", "values": {"mean_charges_e": {"Rb": 0.87, "Sb": 1.71, "Cl": -0.72}, "mean_basin_volumes_Å3": {"Rb": 28.6, "Sb": 18.4, "Cl": 36.7}}, "structure": {"cell": {"a": 7.469, "b": 8.212, "c": 12.934, "beta": 123.26}, "sites": [["Rb", "2a", 0, 0, 0], ["Rb", "4e", 0.2128, 0.0837, 0.747], ["Sb", "2d", 0.5, 0, 0.5], ["Cl", "4e", 0.1559, 0.168, 0.4486], ["Cl", "4e", 0.2733, 0.7237, 0.4297], ["Cl", "4e", 0.3999, 0.0517, 0.2719]], "relaxed_in": "r²SCAN+rVV10", "starting_structure": "a calculated one from the Alexandria database"}, "ground_state": {"method": "r²SCAN+rVV10", "program": "our DFT code", "energy_above_hull_meV_per_atom": 22, "magnetic_order": "none"}, "notes_on_the_results": {"notes": ["The basins leave out 2% of the cell, where the density is under 0.001 electrons per bohr³.", "The remaining notes are on the crystal's structure and ground state.", "The crystal lies 22 meV per atom above another structure of this formula, one built by analogy with a form of Rb₃SmCl₆, in space group C2/c."]}, "run_times": {"this_property": ["Our DFT code, r²SCAN+rVV10 single point with Bader charges (20 atoms, 60 k-points): 23 s on 16 vCPUs (Intel Xeon)."]}}